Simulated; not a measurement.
{"material": "amorphous Ga₀.₆Zr₀.₄O₁.₇ on Si₃Ge", "family": "amorphous insulators on silicon, germanium and other cubic channels", "design": {"channel": "Si3Ge", "host": "Ga", "guest": "Zr", "share": 0.4, "nitrogen": 0}, "what": "one cell of amorphous Ga₀.₆Zr₀.₄O₁.₇", "formula": "Ga24Zr16O68", "method": "Quenched from the melt with the learned potential PET-MAD, which also gave the vibrations, and relaxed with its cell in r²SCAN (our DFT code). The gap with vibrations is from one snapshot, so its difference from the gap at rest is noisy. A gap is at Γ. It passes over one filled level for every 20 anions, and up to as many empty ones that are spread over fewer than ten atoms. The optical permittivity is from r²SCAN in VASP.", "check_against_measurements": {"summary": "This method failed its check, against internal photoemission from one group on 12 channels and photoemission from seven groups on silicon. Between channels, a change in the insulator's conduction edge over the channel's valence edge was 0.68 eV off (root mean square), where 0.5 was allowed and predicting no change gives 0.70. A change of insulator was 0.69 eV off for electrons, against 0.64, and 0.87 for holes, against 0.92. Without silica, both were about twice as far off as predicting no change. Against internal photoemission, the conduction edges of insulators other than silica lay 0.5 eV too low on silicon, on average, and 0.5 eV too high on germanium. Barriers for holes were 0.7 eV too high on average, and Al₂O₃'s and HfO₂'s on silicon 0.9 to 2.3 eV too high. Nine of the alloy channels weren't compared, SiGe among them. The channel's gap, which the barrier for electrons subtracts, is unchecked, as are the density, the permittivity and the bonds.", "properties": {}}, "caveats": ["By our own rule, a cell is partly crystallised if its cations' strongest Bragg peak is over half a perfect crystal's. Glassy ones have 0.15 to 0.4 of it, and some lie between.", "The hybrid's gaps of these glasses can miss those of real films by about 2 eV either way. Silica's is 9.9 eV against a measured 8.9 (Afanas'ev and Stesmans, 2000)."], "quench_ps": 14.7, "partly_crystallised": false, "density_g_cm3": 5.177, "optical_permittivity_zz": 3.866, "gap_ev": {"r2scan": 3.473, "hse06": 4.596, "dielectric_dependent_pbe0": 5.426, "dielectric_dependent_pbe0_with_vibrations": 5.172}, "cations": {"Ga": {"anions_around": 4.5, "median_bond_angstrom": 1.884}, "Zr": {"anions_around": 6.312, "median_bond_angstrom": 2.118}}, "largest_force_left_ev_angstrom": 0.041, "structure_from_learned_potential": {"lattice_angstrom": [[11.055, 0.0, 0.0], [0.0, 11.055, 0.0], [0.0, 0.0, 11.055]], "sites_fractional": [["O", 0.4177, 0.1366, 0.7638], ["O", 0.9254, 0.6505, 0.3016], ["O", 0.1603, 0.9198, 0.9417], ["O", 0.8239, 0.1491, 0.2553], ["O", 0.9197, 0.0264, 0.6705], ["O", 0.2808, 0.417, 0.9895], ["Zr", 0.0812, 0.0002, 0.5839], ["Zr", 0.2753, 0.6778, 0.232], ["Ga", 0.8945, 0.6054, 0.8999], ["O", 0.3491, 0.8025, 0.6201], ["Ga", 0.4039, 0.3963, 0.5789], ["O", 0.6375, 0.7706, 0.9565], ["O", 0.7509, 0.5975, 0.5181], ["Zr", 0.0603, 0.0683, 0.0062], ["Zr", 0.2881, 0.3641, 0.1706], ["O", 0.1417, 0.3779, 0.777], ["Ga", 0.6037, 0.2413, 0.1525], ["Zr", 0.5769, 0.2536, 0.7114], ["O", 0.9173, 0.3914, 0.6526], ["O", 0.0045, 0.018, 0.1733], ["Ga", 0.8247, 0.0181, 0.1387], ["Ga", 0.668, 0.7401, 0.7815], ["Ga", 0.099, 0.7943, 0.8506], ["O", 0.154, 0.8688, 0.4589], ["O", 0.6266, 0.3759, 0.2675], ["O", 0.2408, 0.0409, 0.6629], ["Ga", 0.937, 0.7611, 0.6374], ["O", 0.7896, 0.1734, 0.5449], ["O", 0.9815, 0.6083, 0.6635], ["O", 0.4777, 0.5082, 0.4794], ["Ga", 0.4877, 0.4352, 0.3287], ["O", 0.7663, 0.5919, 0.7941], ["O", 0.1534, 0.6322, 0.3877], ["O", 0.0285, 0.2545, 0.055], ["Zr", 0.2479, 0.2161, 0.7296], ["O", 0.4359, 0.6069, 0.9126], ["Ga", 0.142, 0.2735, 0.445], ["O", 0.9193, 0.8043, 0.4743], ["O", 0.8904, 0.412, 0.2316], ["Ga", 0.9057, 0.2212, 0.6604], ["O", 0.2257, 0.1317, 0.4125], ["O", 0.5931, 0.9011, 0.7279], ["O", 0.6964, 0.1204, 0.764], ["Zr", 0.73, 0.4927, 0.1582], ["Ga", 0.2513, 0.7292, 0.5059], ["Ga", 0.1623, 0.5339, 0.9735], ["Ga", 0.0379, 0.7623, 0.3625], ["O", 0.7921, 0.8155, 0.691], ["O", 0.8729, 0.0638, 0.9829], ["O", 0.006, 0.4834, 0.9383], ["Zr", 0.7403, 0.9878, 0.6381], ["O", 0.1406, 0.8165, 0.2332], ["Ga", 0.5436, 0.9944, 0.1633], ["Zr", 0.4761, 0.4196, 0.9416], ["O", 0.2481, 0.5919, 0.6164], ["O", 0.542, 0.6517, 0.6998], ["O", 0.045, 0.4155, 0.4586], ["O", 0.3831, 0.8304, 0.8397], ["O", 0.6008, 0.4955, 0.0402], ["O", 0.3776, 0.3085, 0.3302], ["O", 0.3802, 0.5183, 0.2262], ["O", 0.7477, 0.9586, 0.4475], ["Ga", 0.0263, 0.3176, 0.891], ["Ga", 0.7358, 0.7439, 0.092], ["O", 0.8869, 0.2479, 0.8307], ["O", 0.805, 0.8606, 0.1882], ["O", 0.1556, 0.5445, 0.15], ["O", 0.2225, 0.0609, 0.1223], ["O", 0.3546, 0.9723, 0.3094], ["Zr", 0.0912, 0.4725, 0.63], ["O", 0.2473, 0.3423, 0.5667], ["Ga", 0.4686, 0.7692, 0.9752], ["Zr", 0.1566, 0.9971, 0.2915], ["O", 0.5342, 0.1314, 0.2643], ["O", 0.827, 0.6113, 0.0519], ["Zr", 0.7516, 0.7767, 0.3689], ["O", 0.6635, 0.0848, 0.079], ["O", 0.0719, 0.1999, 0.6023], ["O", 0.414, 0.3837, 0.7486], ["O", 0.6562, 0.3986, 0.6537], ["Zr", 0.4136, 0.1334, 0.402], ["O", 0.3665, 0.7337, 0.3789], ["O", 0.477, 0.2456, 0.5444], ["Ga", 0.8459, 0.0917, 0.4103], ["O", 0.9496, 0.7588, 0.8984], ["Zr", 0.3579, 0.6657, 0.7539], ["O", 0.1403, 0.1717, 0.869], ["O", 0.6825, 0.6535, 0.2356], ["O", 0.452, 0.2996, 0.0902], ["O", 0.1411, 0.328, 0.2753], ["O", 0.5955, 0.766, 0.4665], ["Ga", 0.4735, 0.8669, 0.3939], ["Ga", 0.7511, 0.1842, 0.9228], ["Zr", 0.0333, 0.5013, 0.2972], ["Ga", 0.8981, 0.2654, 0.1569], ["O", 0.3343, 0.764, 0.0852], ["Ga", 0.5895, 0.619, 0.5435], ["O", 0.5839, 0.8726, 0.2656], ["O", 0.1953, 0.6554, 0.8654], ["O", 0.4569, 0.9472, 0.0301], ["O", 0.477, 0.9942, 0.5186], ["O", 0.6019, 0.2907, 0.8906], ["Zr", 0.4205, 0.9574, 0.6992], ["Ga", 0.7911, 0.498, 0.6508], ["O", 0.0089, 0.0507, 0.4127], ["Ga", 0.2933, 0.9291, 0.0457], ["O", 0.7563, 0.2973, 0.0683], ["O", 0.0795, 0.8383, 0.6891]]}, "structure_after_r2scan": {"lattice_angstrom": [[11.108, 0.18, -0.093], [0.18, 11.046, -0.002], [-0.093, -0.002, 11.036]], "sites_fractional": [["O", 0.4112, 0.1392, 0.7554], ["O", 0.9278, 0.6525, 0.2987], ["O", 0.1596, 0.9167, 0.9409], ["O", 0.8204, 0.151, 0.2545], ["O", 0.917, 0.03, 0.6686], ["O", 0.285, 0.4161, 0.987], ["Zr", 0.0769, 0.9956, 0.5837], ["Zr", 0.2766, 0.677, 0.2298], ["Ga", 0.8974, 0.6056, 0.9061], ["O", 0.3459, 0.7953, 0.6228], ["Ga", 0.3854, 0.4171, 0.5817], ["O", 0.6401, 0.7711, 0.9569], ["O", 0.7529, 0.5983, 0.5197], ["Zr", 0.0533, 0.0643, 0.0033], ["Zr", 0.2913, 0.3671, 0.1696], ["O", 0.1418, 0.3729, 0.7776], ["Ga", 0.6076, 0.2369, 0.1587], ["Zr", 0.5724, 0.2645, 0.7051], ["O", 0.9217, 0.3928, 0.6476], ["O", 0.9994, 0.0175, 0.1708], ["Ga", 0.8192, 0.019, 0.1363], ["Ga", 0.6709, 0.7454, 0.7815], ["Ga", 0.1004, 0.7905, 0.851], ["O", 0.1528, 0.8637, 0.4605], ["O", 0.6297, 0.3736, 0.2715], ["O", 0.2355, 0.0306, 0.6649], ["Ga", 0.9359, 0.7611, 0.6353], ["O", 0.787, 0.178, 0.5408], ["O", 0.9962, 0.6124, 0.6637], ["O", 0.4824, 0.5088, 0.4808], ["Ga", 0.4899, 0.4308, 0.3339], ["O", 0.7757, 0.5964, 0.7924], ["O", 0.1573, 0.6295, 0.3859], ["O", 0.0242, 0.2497, 0.0532], ["Zr", 0.238, 0.2057, 0.726], ["O", 0.4406, 0.6096, 0.9181], ["Ga", 0.1411, 0.2739, 0.4403], ["O", 0.9182, 0.8038, 0.4729], ["O", 0.8934, 0.411, 0.23], ["Ga", 0.903, 0.2221, 0.6565], ["O", 0.2235, 0.1311, 0.4101], ["O", 0.594, 0.9042, 0.7275], ["O", 0.6938, 0.1266, 0.758], ["Zr", 0.7278, 0.4912, 0.1632], ["Ga", 0.2562, 0.7216, 0.5037], ["Ga", 0.1646, 0.5328, 0.9678], ["Ga", 0.0383, 0.7624, 0.3624], ["O", 0.7956, 0.82, 0.6955], ["O", 0.8648, 0.0662, 0.9801], ["O", 0.0102, 0.4808, 0.939], ["Zr", 0.7381, 0.9913, 0.6384], ["O", 0.1387, 0.8162, 0.2335], ["Ga", 0.5389, 0.9957, 0.1698], ["Zr", 0.4774, 0.4204, 0.9444], ["O", 0.2684, 0.5727, 0.6092], ["O", 0.549, 0.6538, 0.7013], ["O", 0.0463, 0.4177, 0.4536], ["O", 0.3875, 0.8281, 0.8388], ["O", 0.6014, 0.4945, 0.0438], ["O", 0.3754, 0.3123, 0.3331], ["O", 0.3838, 0.5179, 0.2269], ["O", 0.7455, 0.9621, 0.4483], ["Ga", 0.0262, 0.3152, 0.8902], ["Ga", 0.7393, 0.7431, 0.0937], ["O", 0.8851, 0.2535, 0.8265], ["O", 0.8027, 0.8619, 0.1895], ["O", 0.1595, 0.5448, 0.1464], ["O", 0.2147, 0.0583, 0.1214], ["O", 0.3537, 0.9739, 0.3069], ["Zr", 0.0904, 0.4676, 0.6285], ["O", 0.2436, 0.3342, 0.5697], ["Ga", 0.4719, 0.7716, 0.9778], ["Zr", 0.1536, 0.9959, 0.2899], ["O", 0.5321, 0.1321, 0.2729], ["O", 0.8259, 0.6053, 0.0545], ["Zr", 0.7477, 0.7804, 0.3686], ["O", 0.6575, 0.0804, 0.088], ["O", 0.0694, 0.1962, 0.5994], ["O", 0.4247, 0.409, 0.7486], ["O", 0.6661, 0.397, 0.6554], ["Zr", 0.4112, 0.1383, 0.4066], ["O", 0.368, 0.7327, 0.3778], ["O", 0.4713, 0.2577, 0.5446], ["Ga", 0.8427, 0.0919, 0.4093], ["O", 0.9596, 0.7535, 0.9144], ["Zr", 0.367, 0.6582, 0.7552], ["O", 0.1327, 0.1653, 0.8668], ["O", 0.6839, 0.6559, 0.236], ["O", 0.4562, 0.2999, 0.0942], ["O", 0.1446, 0.3301, 0.27], ["O", 0.5956, 0.7688, 0.4695], ["Ga", 0.4688, 0.867, 0.3939], ["Ga", 0.7517, 0.1938, 0.9156], ["Zr", 0.0352, 0.5028, 0.2903], ["Ga", 0.8981, 0.2627, 0.1574], ["O", 0.3362, 0.7644, 0.0869], ["Ga", 0.5907, 0.6202, 0.5431], ["O", 0.5827, 0.8724, 0.2709], ["O", 0.2005, 0.6509, 0.8585], ["O", 0.4544, 0.947, 0.0345], ["O", 0.4702, 0.994, 0.521], ["O", 0.6001, 0.2906, 0.8891], ["Zr", 0.4177, 0.955, 0.6996], ["Ga", 0.7925, 0.4982, 0.6519], ["O", 0.0059, 0.0474, 0.4107], ["Ga", 0.2922, 0.9288, 0.0465], ["O", 0.7551, 0.2945, 0.0684], ["O", 0.0735, 0.8394, 0.6924]]}, "run_times": ["r²SCAN and HSE06 on the channel's crystal in our DFT code (8 atoms): 120 s on 16 vCPUs (Intel Xeon).", "melt, quench and vibrations of the glass with PET-MAD, 6 runs (108 atoms): 845 to 2,530 s each on 4 vCPUs (AMD EPYC, Intel Xeon).", "r²SCAN relaxation of the glass in our DFT code, 6 runs (108 atoms): 100 to 278 s each on 16 vCPUs (AMD EPYC, Intel Xeon).", "levels of the glass in our DFT code, once with HSE06 and twice with dielectric-dependent PBE0, 6 runs (108 atoms): 224 to 487 s each on 16 vCPUs (AMD EPYC, Intel Xeon).", "melt and quench of the insulator on the channel with PET-MAD, 10 runs (231 atoms): 734 to 1,105 s each on 16 vCPUs (AMD EPYC, Intel Xeon).", "r²SCAN relaxation of the stack in our DFT code, 10 runs (231 atoms): 172 to 431 s each on 16 vCPUs (Intel Xeon)."]}